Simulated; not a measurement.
{"formula": "BaSi7P10", "space_group": "P1", "property": "surface energy and band edges", "of": {"face": "(1 2 -1)", "terminations": ["2 P, with 3 P (out of BaP8) at 0.14 Å, 4 Si (out of 6 Si) at 0.87 Å and Si at 1.05 Å beneath it as cut", "2 Si (out of 6 Si), with BaP5 (out of BaP8) at 0.64 Å and Si at 2.70 Å beneath it as cut"]}, "method": {"name": "r²SCAN on a slab", "program": "dft"}, "notes": ["The cut isn't flat, but goes round some atoms.", "The cut breaks 7.9 Ba–P (3.44 to 3.59 Å) and 5.5 Si–P (2.26 to 2.30 Å) bonds per nm², for the two new faces together.", "The slab's two sides differ, so its energy and stress are their means, and any pair of numbers is in the order of the terminations.", "The slab is bare and stoichiometric. A learned potential (PET-OMat) chose its cut."], "caution": "Some of these results are doubtful; see the notes after them.", "values": {"mean_surface_energy_J_per_m2": null, "ionisation_energy_eV": null, "electron_affinity_eV": null}, "structure": {"cell": {"a": 6.218, "b": 8.157, "c": 8.203, "alpha": 106.8, "beta": 98.75, "gamma": 105.32}, "sites": [["Ba", "1a", -0.002, 0.0011, 0.0004], ["Si", "1a", 0.0407, 0.825, 0.4482], ["Si", "1a", 0.2354, 0.586, 0.0878], ["Si", "1a", 0.4145, 0.2986, 0.7394], ["Si", "1a", 0.4861, 0.6427, 0.5236], ["Si", "1a", 0.5692, 0.0114, 0.3634], ["Si", "1a", 0.6651, 0.3833, 0.1722], ["Si", "1a", 0.9463, 0.4645, 0.6196], ["P", "1a", 0.1008, 0.3566, 0.8182], ["P", "1a", 0.2087, 0.7265, 0.6459], ["P", "1a", 0.2784, 0.092, 0.4575], ["P", "1a", 0.3527, 0.4327, 0.2535], ["P", "1a", 0.4493, 0.8453, 0.0837], ["P", "1a", 0.5436, 0.1678, 0.9136], ["P", "1a", 0.6659, 0.554, 0.7262], ["P", "1a", 0.7554, 0.9069, 0.5576], ["P", "1a", 0.8352, 0.255, 0.3486], ["P", "1a", 0.9178, 0.6393, 0.1659]], "relaxed_in": "r²SCAN", "starting_structure": "a calculated one from the Open Quantum Materials Database", "slab": {"atoms": 108, "thickness_A": 17.7, "surface_cell": {"a": 9.51, "b": 13.27, "gamma": 88.1}}}, "ground_state": {"method": "r²SCAN", "program": "dft", "energy_above_hull_meV_per_atom": 0, "magnetic_order": "none"}, "notes_on_the_results": {"notes": ["As cut, the slab has an electric field inside, from a polar cut or from charge that passes between its sides, and it wasn't relaxed. Another termination of this face needn't have one. Such a field tilts a slab's levels, and makes its energy depend on its thickness. So its figures are unreliable, and none is given as a value.", "The remaining notes are on the crystal's structure and ground state.", "At its size, the gap in r²SCAN is typically 20 to 40% too narrow, by our tests, and can be under half the real one."], "on_the_method": {"known_error": "None applies, since it gives no value."}}, "run_times": {"this_property": ["The learned potential PET-OMat, first guess at the structure, which DFT may not use (18 atoms): 11 s on 4 vCPUs (AMD EPYC).", "The learned potential PET-OMat, screening and relaxations of candidate slabs, 6 runs (at most 128 atoms): from 70 s (1 face) to 10 min (20 faces) on 16 vCPUs, summing to 18 min.", "r²SCAN single point, 51 runs: from 8 s (18 atoms, 54 k-points) to 6.8 min (108 atoms, 36 k-points, cell with vacuum) on 16 vCPUs (AMD EPYC), summing to 94 min.", "r²SCAN single point (18 atoms, 36 k-points): 25 s on 4 vCPUs (AMD EPYC).", "r²SCAN relaxation in a fixed cell, 8 runs (cell with vacuum): from 31 s (36 atoms, 6 k-points, 7 steps) to 3.6 min (108 atoms, 15 k-points, 7 steps) on 16 vCPUs (AMD EPYC), summing to 14 min.", "HSE06 single point with band energies (18 atoms, 45 k-points, bands at 5 k-points): 38 s on 32 vCPUs (AMD EPYC).", "r²SCAN single point with band energies, 2 runs: 8 s (18 atoms, 45 k-points, bands at 1 k-point) and 50 s (54 atoms, 15 k-points, bands at 17 k-points, cell with vacuum) on 16 vCPUs (AMD EPYC).", "r²SCAN single point with band energies (18 atoms, 36 k-points, bands at 1 k-point): 26 s on 4 vCPUs (AMD EPYC).", "HSE06 single point, 2 runs (6 k-points, cell with vacuum): 4.0 min (36 atoms) and 36 min (72 atoms) on 16 vCPUs (AMD EPYC).", "HSE06 single point (72 atoms, 8 k-points, cell with vacuum): 43 min on 32 vCPUs (AMD EPYC).", "Together these used 68 vCPU-hours.", "These runs were for 11 cuts of its faces together."]}}